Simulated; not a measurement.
{"formula": "Na4MnN3", "space_group": "C2/c", "property": "band gap", "method": {"name": "HSE06, without phonons or spin–orbit coupling, but for the values that name the coupling", "program": "dft", "known_error": "In our tests on eight compounds of Cr, Fe, Co or Ni without moments, HSE06's gap was always wider than the measured one, by 0.5 to 2.3 eV, about as much as it lay above plain r²SCAN's."}, "notes": ["HSE06's band edges were sought on its k-mesh, at points where the ground state's bands lie at or near their edges, and where its own levels pointed to a narrower gap. So a place that symmetry doesn't fix is usually taken from those bands, and is only rough.", "Coordinates of k are in the reciprocal axes of the conventional cell."], "values": {"band_gap_eV": 3.0, "gap_type": "direct", "valence_top_at": "near k = (0, 0.5, 0)", "conduction_bottom_at": "near k = (0, 0.5, 0)", "least_direct_gap_eV": 3.0, "band_gap_with_spin_orbit_eV": 2.99}, "structure": {"cell": {"a": 10.244, "b": 6.154, "c": 8.563, "beta": 117.35}, "sites": [["Na", "8f", 0.0907, 0.1794, 0.4621], ["Na", "8f", 0.2276, 0.3576, 0.1345], ["Mn", "4e", 0, 0.6178, 0.25], ["N", "4e", 0, 0.8873, 0.25], ["N", "8f", 0.16, 0.487, 0.3435]], "relaxed_in": "r²SCAN", "starting_structure": "a guess, made by putting other elements into another crystal's structure, and relaxing or resizing it with learned potentials"}, "ground_state": {"method": "r²SCAN", "program": "dft", "energy_above_hull_meV_per_atom": 0, "band_gap_eV": 1.72, "magnetic_order": "none"}, "notes_on_the_results": {"notes": ["The valence bands are as high at the zone-boundary point k = (0.5, 0.5, −0.5), to within 0.01 eV.", "The gap with spin–orbit coupling is HSE06's, less the 0.01 eV that the coupling takes from the gap in r²SCAN on this structure.", "The remaining notes are on the crystal's structure and ground state.", "The crystal's relaxation began in space group Cc with 16 atoms in the primitive cell, and ended within 0.03 Å of the higher symmetry of space group C2/c."]}, "run_times": {"this_property": ["HSE06 single point with band energies (16 atoms, 48 k-points, bands at 7 k-points): 30 s on 16 vCPUs (AMD EPYC).", "r²SCAN+SOC single point with band energies (16 atoms, 48 k-points, with a search for the band edges over many further k-points): 15 s on 16 vCPUs (AMD EPYC).", "Together these used 12 vCPU-minutes.", "Of these, the runs added for a study of the band edges with spin–orbit coupling (methods run: r²SCAN+SOC) used 4.0 vCPU-minutes.", "A calculation may also rest on runs that weren't added for it."]}}